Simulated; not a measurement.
{"formula": "Rb3TlTe2O8", "space_group": "P-3m1", "property": "spin–orbit splittings at the band edges", "method": {"name": "r²SCAN with spin–orbit coupling", "program": "dft", "known_error": "In our tests on 11 semiconductors with no atom heavier than tellurium, r²SCAN's split-off energies were typically 5% under the measured ones (in Carrier and Wei, arXiv:cond-mat/0403409), while its gaps are usually too narrow, and its spin splittings have had only one test against measurement (Sakano et al., arXiv:1205.3005)."}, "notes": ["The bands, and so the gap, were made self-consistent with spin–orbit coupling, with no atom moved.", "The crystal has an inversion, which with time reversal keeps every level twofold, so no band's spins are split.", "The remaining notes are on the crystal's structure and ground state.", "The gap in r²SCAN is typically 20 to 30% too narrow, by our tests."], "structure": {"cell": {"a": 6.411, "c": 8.219}, "sites": [["Rb", "1a", 0, 0, 0], ["Rb", "2d", "1/3", "2/3", 0.3444], ["Tl", "1b", 0, 0, 0.5], ["Te", "2d", "1/3", "2/3", 0.8015], ["O", "2d", "1/3", "2/3", 0.0219], ["O", "6i", 0.1806, 0.8194, 0.7176]], "relaxed_in": "r²SCAN", "starting_structure": "a calculated one from the Alexandria database"}, "values": {"r²SCAN_gap_without_the_coupling_eV": 2.73, "r²SCAN_gap_with_the_coupling_eV": 2.69, "valence_top_at": "H", "conduction_bottom_at": "A", "valence_spin_splitting_meV": 0, "valence_spin_splitting_coefficient_α_eV_Å": 0, "conduction_spin_splitting_meV": 0, "conduction_spin_splitting_coefficient_α_eV_Å": 0}, "ground_state": {"method": "r²SCAN", "program": "dft", "energy_above_hull_meV_per_atom": 36, "magnetic_order": "none"}, "notes_on_the_results": {"notes": ["Without the coupling, neither edge is a threefold level that lies clear of the other bands, so no split-off energy is given."]}, "run_times": {"this_property": ["r²SCAN+SOC single point with band energies (14 atoms, 36 k-points, with a search for the band edges over many further k-points): 14 s on 16 vCPUs (Intel Xeon)."]}}